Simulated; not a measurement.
{"film": "amorphous Nb₂O₅", "guest": "Ba", "method": "Plane-wave PAW DFT in our DFT code, at Γ, in fixed periodic cells with one added atom of the guest. Many starts were proposed by a learned potential, and r²SCAN found every structure here, with a cutoff of 330 eV, coarse grids and a held total spin. Energies are single points at those structures, with a free spin and the program's search for lower electronic states, in r²SCAN, r²SCAN+rVV10 and PBEsol at 570 eV, and in HSE06 and DD-PBE0 at 510 eV. (The cutoffs are smooth, and the program's warnings quote their upper ends, 10% higher.) Another method may prefer another site, spin or path than r²SCAN's. DD-PBE0 is PBE0 with 1/ε∞ of exact exchange, here 0.21. A full shell with a wide gap was tested for a magnetic state only in r²SCAN. There is no spin–orbit coupling, and no thermal or zero-point term. A cell's highest filled and lowest empty Kohn–Sham levels are given where they lie at the guest, shifted for its images, which can put them outside the gap.", "cells": "The film is modelled by 6 periodic cells, with no surface, which were chosen from 8 for a low energy and a wide gap. First the learned potential PET-MAD-S 1.6 quenched them from the melt at a median rate of about 60 K/ps, with springs to keep hot anions from pairing. r²SCAN, in an earlier build of our DFT code, then aged each by keeping whichever of over 100 local disturbances lowered it, and r²SCAN+rVV10 relaxed it to zero stress. This record uses 2 of them.", "check_against_measurements": "We found no measured energy of solution or charge level to check these against. Ten ions' bonds in silica, two silicate glasses and As₂Se₃ were a mean of 3.7% from those in X-ray absorption, and mostly too long, which missed our mark of 3%. The measured ions have compensating charges nearby, which these lack, and six are in a glass of another composition.", "known_errors": "Cells scatter by a median 0.14 eV, and in 10 trials another seed's first search moved the stablest energy by a mean of 0.15 eV (each about 6% of a typical one), and at worst by 0.65 eV. In cells four times as large, 9 energies at charge +1 moved by a mean of 0.02 eV (about 1%), 16 at +2 by 0.10 eV (2%), and 10 at higher charges by 0.25 eV (5%), and at worst by 0.53 eV. About a tenth of charged sites have a potential that is centred away from the guest, and can be further off. VASP's r²SCAN, at the same structures, differed from 21 energies of solution by a mean of 0.04 eV (1.5%). A search twice as hard found a site over 0.1 eV lower for 16 of 81 charges, and ended that much higher for 3. Real films have rarer and deeper sites, and other defects, than a few small cells do, and their density may differ.", "film_alone": {"atoms_in_a_cell": {"Nb": 30, "O": 75}, "density_g_per_cm3": 4.68, "r²SCAN_permittivity_at_Γ_as_a_median_of_three_cells": {"static": 28.26, "optical": 4.8}, "gap_at_Γ_eV": {"r²SCAN": 3.12, "r²SCAN+rVV10": 3.12, "PBEsol": 2.72, "HSE06": 4.12, "DD-PBE0": 4.53}}, "definitions": "An energy of solution is that of moving one atom from its own crystal (bcc Ba, relaxed in each semilocal method on a dense mesh), or from the vacuum, to the lowest site found in a cell. Any electrons go to or from the middle of that method's gap. A real contact sets another Fermi level, and each eV higher adds the charge × 1 eV, so a negative energy needn't mean that the metal dissolves. A charge is the whole cell's, and needn't be the guest's oxidation state. Its images are corrected by Kumagai and Oba's scheme. Charges from 0 to +2 were tried. A learned potential relaxed over 100 starts in a cell, in its voids and its bonds, and at each charge r²SCAN relaxed the lowest few and some others. In cell 1 r²SCAN also started from low sites found there for Tl, Sr and Pb. The guest replaces no atom, so a slow reaction with the film could end lower. A charge has values only if r²SCAN leaves no loose electron, hole or spin in the film in at least half of the cells, though the film's own bonds may take up or give a pair of electrons. A level under 0 or over the gap lies in a band. Two of the film's atoms count as bonded up to 0.33 Å over their covalent radii's sum, unless both are Si, Ge, B or P and they share two or more N, O or C neighbours. A bond is listed as broken or made only if their distance also changes by over 0.5 Å, and a metal's contacts with metals, Si or Ge aren't listed.", "stablest_charge_at_mid-gap": {"r²SCAN": "+2", "r²SCAN+rVV10": "+2", "PBEsol": "+2", "HSE06": "+2", "DD-PBE0": "+2"}, "its_mean_energy_of_solution_eV": {"from_its_crystal": {"r²SCAN": -7.21, "r²SCAN+rVV10": -7.54, "PBEsol": -6.63}, "from_the_free_atom": {"r²SCAN": -9.22, "r²SCAN+rVV10": -9.73, "PBEsol": -8.74, "HSE06": -9.05, "DD-PBE0": -8.95}}, "references'_moments_μB": {"an_atom_of_its_crystal": {"r²SCAN": 0.0, "r²SCAN+rVV10": 0.1, "PBEsol": 0.0}}, "methods_agree_on": {"the_sign_from_its_crystal": true, "the_sign_from_the_free_atom": true}, "by_charge": {"+2": {"mean_from_its_crystal_eV": {"r²SCAN": -7.21, "r²SCAN+rVV10": -7.54, "PBEsol": -6.63}, "mean_from_the_free_atom_eV": {"r²SCAN": -9.22, "r²SCAN+rVV10": -9.73, "PBEsol": -8.74, "HSE06": -9.05, "DD-PBE0": -8.95}, "r²SCAN_lowest_sites": {"cell 1": {"from_its_crystal_eV": -7.29, "charge_correction_in_that_eV": 0.41, "film's_bonds_changed": {"broken": {"Nb–O": 1}}, "neighbours_Å": "O 2.64, O 2.72, O 2.74, O 2.76, O 2.78, O 2.93, O 2.96, O 3.02, O 3.09", "guest's_Bader_charge_e": 1.68, "cell's_moment_μB": 0, "atoms_within_3.6_Å_of_the_guest_xyz": "O -1.51 0.87 1.99; O 0.83 -2.56 -0.38; O -0.11 -1.70 2.15; O 0.72 1.30 -2.33; O 2.07 1.85 0.16; O 2.75 -0.66 -0.76; O -2.90 -0.55 0.28; O -1.99 1.42 -1.76; O -0.28 3.05 -0.42; Nb 1.40 2.78 -1.38; O 0.78 0.55 3.36; O -1.74 -3.05 0.51; Nb -0.11 -3.40 1.12"}, "cell 2": {"from_its_crystal_eV": -7.13, "charge_correction_in_that_eV": 0.44, "film's_bonds_changed": {"broken": {"Nb–O": 11}, "made": {"Nb–O": 9}}, "neighbours_Å": "O 2.48, O 2.69, O 2.72, O 2.81, O 2.82, O 2.86, O 2.87, O 3.07, O 3.08, O 3.34, O 3.35", "guest's_Bader_charge_e": 1.67, "cell's_moment_μB": 0, "atoms_within_3.6_Å_of_the_guest_xyz": "O -0.42 -2.38 0.56; O 1.85 1.07 1.63; O -2.47 0.81 0.79; O -0.27 -2.05 -1.91; O -0.59 2.50 1.16; O -0.05 2.53 -1.34; O 2.77 -0.16 -0.72; O -0.41 0.58 2.99; O -1.35 0.31 -2.75; O 2.39 -1.68 1.63; O 1.16 0.71 -3.07; Nb 0.75 2.12 2.65; Nb 0.02 -1.03 -3.37"}}}}, "charges_with_no_value": {"0": "In r²SCAN an electron lies in the film, away from the guest, in most or all of the cells.", "+1": "In r²SCAN an electron lies in the film, away from the guest, in most or all of the cells."}, "doubts": ["Some of these results are doubtful; see the notes after them."], "notes_on_the_results": {"doubts": ["At charge +2 in cell 2, a site that was lower only by the film's own settling was passed over.", "At charge +2 in cell 2, the film ends 0.08 eV lower in r²SCAN once the guest is taken out again, and that gain isn't counted."]}, "run_times": ["the guest's starting places, by geometry alone, 2 runs: 5 to 6 s each on 4 vCPUs (AMD EPYC 9755).", "relaxations with a learned potential, and not DFT, 12 runs (106 atoms): 6 to 25 s each on one shared H100.", "relaxations at each charge, in r²SCAN at the searches' cutoff, in our DFT code, 2 runs (106 atoms): 36 to 52 s each on one H100.", "relaxations at each charge, in r²SCAN at the searches' cutoff, in our DFT code, 2 runs (106 atoms): 3 to 437 s each on 4 vCPUs (AMD EPYC 9755).", "single points in r²SCAN, then r²SCAN+rVV10, then PBEsol, with the search for lower states, in our DFT code, 4 runs (105 to 106 atoms): 90 to 151 s each on 8 vCPUs (AMD EPYC, AMD EPYC 9755, Intel Xeon).", "single points in HSE06, then DD-PBE0, with the search for lower states, in our DFT code, 2 runs (105 atoms): 14 to 19 s each on one H200.", "relaxations of the film with the guest taken out, in r²SCAN at the searches' cutoff, in our DFT code, 3 runs (105 atoms): 52 to 133 s each on 4 vCPUs (AMD EPYC 9755).", "single points in HSE06, then DD-PBE0, with the search for lower states, in our DFT code, 2 runs (106 atoms): 15 s each on one H100.", "single points in r²SCAN, with the search for lower states, in our DFT code, 2 runs (105 atoms): 71 to 86 s each on 8 vCPUs (AMD EPYC 9755).", "the free atom in r²SCAN, in our DFT code (1 atoms): 441 s on 8 vCPUs (AMD EPYC).", "the free atom in r²SCAN+rVV10, in our DFT code (1 atoms): 303 s on 8 vCPUs (AMD EPYC).", "the free atom in PBEsol, in our DFT code (1 atoms): 15 s on 8 vCPUs (AMD EPYC).", "the free atom in HSE06, in our DFT code (1 atoms): 33 s on 8 vCPUs (AMD EPYC).", "the free atom in DD-PBE0, in our DFT code (1 atoms): 77 s on 8 vCPUs (AMD EPYC 9755).", "the guest's own crystal, relaxed in r²SCAN, in our DFT code (1 atoms): 53 s on 8 vCPUs (AMD EPYC).", "the guest's own crystal, relaxed in r²SCAN+rVV10, in our DFT code (1 atoms): 241 s on 8 vCPUs (AMD EPYC).", "the guest's own crystal, relaxed in PBEsol, in our DFT code (1 atoms): 17 s on 8 vCPUs (AMD EPYC)."]}